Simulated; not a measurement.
{"formula": "Y2NiAu3Ga4", "space_group": "P-4m2", "property": "optical response and colour of a metal", "method": {"name": "r²SCAN", "program": "dft", "known_error": "In our tests on 21 metals, its reflectance near 633 nm missed the measured one by 4 percentage points in the median, but by 19 to 28 in copper, TiN and AuAl₂, and in an earlier test by 38 in VN."}, "notes": ["The spectrum is that of independent particles, without local fields or spin–orbit coupling. The free electrons' damping isn't calculated, but taken as 0.1 eV. The transitions between bands are smeared by 0.1 eV, and their lifetimes, which would smooth peaks and dips, are left out.", "A reflectance is a flat surface's at normal incidence, and the colour is that of its mirror reflection in daylight. They and ε are means over polarisations. The film is free-standing and has that mean ε, and the sunlight is AM1.5G. The sphere is far smaller than the wavelength, and a value for a range is a mean over photon energy.", "r²SCAN puts the filled d bands of Au too high, so any transitions from them begin too low, in a true metal by some tenths of an eV.", "The lowest plasmon is taken as the first energy at which ε₁ rises through zero with an ε₂ under 2, or under 5 if that zero is sharp. The strongest peak of energy loss can lie far higher. Over 8 eV ε₁ often grazes zero, so the plasmon can be many eV wide, and another zero could have counted. Its energy hasn't been tested against measurement."], "structure": {"cell": {"a": 4.17, "c": 10.766}, "sites": [["Y", "2g", 0, 0.5, 0.2382], ["Ni", "1a", 0, 0, 0], ["Au", "1b", 0.5, 0.5, 0], ["Au", "2g", 0, 0.5, 0.6436], ["Ga", "1c", 0.5, 0.5, 0.5], ["Ga", "1d", 0, 0, 0.5], ["Ga", "2g", 0, 0.5, 0.8749]], "relaxed_in": "r²SCAN", "starting_structure": "a calculated one from the Alexandria database"}, "values": {"unscreened_plasma_energy_of_free_electrons_eV": 5.27, "least_unscreened_plasma_energy_over_polarisations_eV": 4.9, "polarisation_of_plasmon_and_onset": "across c", "lowest_plasmon_eV": 13.7, "interband_onset_eV": null, "reflectance_percent": {"450 nm": 48, "550 nm": 53, "633 nm": 57, "650 nm": 58}, "permittivity_at_633_nm": {"ε1": -5.0, "ε2": 15}, "interband_ε2": {"0.5 eV": 63, "0.75 eV": 35, "1 eV": 23, "1.25 eV": 18, "1.5 eV": 18, "2 eV": 14, "3 eV": 11, "5 eV": 6.8}, "plasmonic_quality_−ε1/ε2_at_633_nm": 0.33, "colour_CIELAB": {"L*": 78, "a*": 0, "b*": 5, "C*": 5}, "sunlight_absorbed_by_an_opaque_piece_percent": 37, "daylight_through_a_10_nm_film_percent": 30, "width_of_hyperbolic_range_eV": 0.0, "absorption_of_a_small_sphere_in_water_um2_per_um3": {"400 to 700 nm": 21, "700 to 1350 nm": 6.0}, "mean_interband_ε2_from_800_to_2500_nm": 28}, "ground_state": {"method": "r²SCAN", "program": "dft", "energy_above_hull_meV_per_atom": 64, "magnetic_order": "none"}, "notes_on_the_results": {"notes": ["The free electrons' plasma energy is 5.27 eV (5.4 across c and 4.9 along c). The plasmon is given for light polarised across c, where the crystal conducts best. With the transitions between bands, the lowest plasmon lies at 13.70 eV, where that polarisation's ε₁ rises through zero and ε₂, with the free electrons' part, is 1.1.", "For light polarised across c, the ε₂ of the transitions between bands is already over 1 at 0.3 eV, the lowest energy that is looked at, so no onset is given. A clear window, in which it stays under 1 just above the plasmon, is looked for only where the plasmon lies under 5 eV.", "At 633 nm, depending on the polarisation, it reflects 58% across c and 54% along c, a contrast of 4 points.", "The absorption of a small sphere of it in water has no strong, clear peak between 0.5 and 5 eV, but rises to 69 μm² per μm³ by 5 eV. The sphere's plasmon needs ε₁ near −3.5 and a small ε₂.", "From 3.22 eV to 3.96 eV, ε₁ is negative for one polarisation and positive for another, and that is the widest of several such stretches. But to count as hyperbolic it has to be larger in size than ε₂ in both, and no such range is 0.05 eV wide. Within that stretch it comes nearest at 3.66 eV, where ε is −0.67 + 8.8i across c and 0.81 + 11i along c."]}, "run_times": {"this_property": ["r²SCAN single point with independent-particle optics (10 atoms, 324 k-points, 162-point k-mesh for the optics, 148 bands, k·p interpolation between the k-points): 2.0 min on 4 vCPUs (AMD EPYC)."]}}